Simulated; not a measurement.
{"formula": "NbVP", "space_group": "Pnma", "property": "vacancy", "of": {"defect": "V vacancy", "charge": 0}, "method": {"name": "r²SCAN supercell, relaxed in a fixed cell", "program": "dft", "known_error": "In 25 pure metals the vacancy's energy was 0.3 eV from the measured one on average and up to 1.1 eV off; no alloy or metallic compound was checked, and of magnetic compounds only two oxides, whose O vacancies were 0.3 and 0.9 eV too high."}, "notes": ["It is in a supercell of 48 atoms that repeats every 9.3 Å.", "In the compound the chemical potential of V is at most its element's, and wherever it is lower, the vacancy costs less by as much."], "structure": {"cell": {"a": 6.39, "b": 3.403, "c": 7.693}, "sites": [["Nb", "4c", 0.039, 0.25, 0.1679], ["V", "4c", 0.1361, 0.25, 0.5573], ["P", "4c", 0.2604, 0.25, 0.8605]], "relaxed_in": "r²SCAN", "starting_structure": "a calculated one from the Materials Project"}, "values": {"formation_energy_with_its_atom_put_in_its_element_eV": 1.4, "the_same_with_no_atom_moved_eV": 1.62, "element_as": "bcc V (space group Im-3m)", "change_of_net_moment_muB": 0.0}, "ground_state": {"method": "r²SCAN", "program": "dft", "energy_above_hull_meV_per_atom": 0, "magnetic_order": "none"}, "notes_on_the_results": {"notes": ["Relaxing moves the nearest atoms: 4 P by 0.09 Å inwards on average; 2 V by 0.01 Å outwards; 2 Nb by under 0.01 Å.", "A learned potential (PET-OMat) gave DFT its first guess, and found no other low minimum by pushing the atoms around this vacancy."]}, "run_times": {"this_property": ["The learned potential PET-OMat, relaxations of a supercell with a vacancy (47 atoms, 1 defect position): 17 s on 16 vCPUs (AMD EPYC).", "r²SCAN relaxation in a fixed cell, 2 runs (3×3×3 k-mesh, 4 steps): 18 s (48 atoms) and 40 s (47 atoms) on 16 vCPUs.", "r²SCAN single point, 5 runs: from 13 s (12 atoms, 864 k-points) to 2.2 min (47 atoms, 6×6×6 k-mesh) on 16 vCPUs, summing to 5.7 min.", "r²SCAN single point (12 atoms, 108 k-points): 7 s on 4 vCPUs (AMD EPYC).", "Together these used 1.9 vCPU-hours.", "Its runs, timed or not, include those on the perfect crystal, but not any shared ones behind its element's energy."]}}